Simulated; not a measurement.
{"formula": "Ca2Te3O8", "space_group": "P-1", "property": "electric field gradients and quadrupole couplings", "method": {"name": "r²SCAN", "program": "dft", "known_error": "In our tests on 74 crystals, 83 quadrupole couplings of various elements lay typically 10% from the measured ones, and within 25% four times in five, though small ones can be far off."}, "notes": ["The gradients are for atoms at rest. Vzz is the tensor's principal value of largest size. A coupling is the size of eQVzz/h, for the isotope's tabulated quadrupole moment Q (Stone, IAEA, INDC(NDS)-0833, 2021). A site's number counts its element's sites in the structure's order.", "Spin–orbit coupling is left out, which can move the gradients at and beside Te. In our tests it moved some heavy elements' by next to nothing, and Bi's in Bi₂Se₃ by over half.", "The remaining notes are on the crystal's structure and ground state.", "The gap in r²SCAN is typically 20 to 30% too narrow, by our tests."], "caution": "The crystal's structure or ground state is in some doubt; see the notes after the results.", "values": {"sites": {"Ca1": {"Vzz_1e21_V_per_m2": 2.42, "asymmetry": 0.76, "isotope": "43Ca", "quadrupole_coupling_size_MHz": 2.39, "highest_NQR_line_MHz": 0.481}, "Ca2": {"Vzz_1e21_V_per_m2": 2.34, "asymmetry": 0.57, "isotope": "43Ca", "quadrupole_coupling_size_MHz": 2.31, "highest_NQR_line_MHz": 0.479}, "Te1": {"Vzz_1e21_V_per_m2": -52.0, "asymmetry": 0.62}, "Te2": {"Vzz_1e21_V_per_m2": -48.7, "asymmetry": 0.65}, "Te3": {"Vzz_1e21_V_per_m2": -48.3, "asymmetry": 0.3}, "O1": {"Vzz_1e21_V_per_m2": 11.4, "asymmetry": 0.52, "Vzz_axis": "at 25° to its shortest bond (to Te)", "isotope": "17O", "quadrupole_coupling_size_MHz": 7.07, "highest_NQR_line_MHz": 2.02}, "O2": {"Vzz_1e21_V_per_m2": 11.2, "asymmetry": 0.13, "Vzz_axis": "towards a neighbouring Te", "isotope": "17O", "quadrupole_coupling_size_MHz": 6.95, "highest_NQR_line_MHz": 2.08}, "O3": {"Vzz_1e21_V_per_m2": 11.9, "asymmetry": 0.09, "Vzz_axis": "towards a neighbouring Te", "isotope": "17O", "quadrupole_coupling_size_MHz": 7.35, "highest_NQR_line_MHz": 2.2}, "O4": {"Vzz_1e21_V_per_m2": 11.4, "asymmetry": 0.24, "Vzz_axis": "towards a neighbouring Te", "isotope": "17O", "quadrupole_coupling_size_MHz": 7.05, "highest_NQR_line_MHz": 2.09}, "O5": {"Vzz_1e21_V_per_m2": 10.4, "asymmetry": 0.41, "Vzz_axis": "towards a neighbouring Te", "isotope": "17O", "quadrupole_coupling_size_MHz": 6.43, "highest_NQR_line_MHz": 1.87}, "O6": {"Vzz_1e21_V_per_m2": 11.6, "asymmetry": 0.15, "Vzz_axis": "towards a neighbouring Te", "isotope": "17O", "quadrupole_coupling_size_MHz": 7.16, "highest_NQR_line_MHz": 2.14}, "O7": {"Vzz_1e21_V_per_m2": 8.77, "asymmetry": 0.5, "Vzz_axis": "at 12° to its shortest bond (to Te)", "isotope": "17O", "quadrupole_coupling_size_MHz": 5.43, "highest_NQR_line_MHz": 1.56}, "O8": {"Vzz_1e21_V_per_m2": 11.1, "asymmetry": 0.17, "Vzz_axis": "towards a neighbouring Te", "isotope": "17O", "quadrupole_coupling_size_MHz": 6.86, "highest_NQR_line_MHz": 2.05}}}, "structure": {"cell": {"a": 5.566, "b": 8.697, "c": 8.856, "alpha": 90.56, "beta": 98.06, "gamma": 97.59}, "sites": [["Ca", "2i", 0.2238, 0.3495, 0.0379], ["Ca", "2i", 0.2584, 0.5283, 0.6435], ["Te", "2i", 0.2495, 0.1821, 0.4279], ["Te", "2i", 0.3068, 0.931, 0.8402], ["Te", "2i", 0.3165, 0.7063, 0.2247], ["O", "2i", 0.0075, 0.0402, 0.2858], ["O", "2i", 0.0307, 0.566, 0.1845], ["O", "2i", 0.0411, 0.3217, 0.4706], ["O", "2i", 0.1796, 0.7559, 0.9358], ["O", "2i", 0.3081, 0.0921, 0.982], ["O", "2i", 0.3985, 0.2848, 0.2756], ["O", "2i", 0.4465, 0.6446, 0.4244], ["O", "2i", 0.4882, 0.4187, 0.8613]], "relaxed_in": "r²SCAN", "starting_structure": "a guess, made by putting other elements into another crystal's structure, and relaxing or resizing it with learned potentials"}, "ground_state": {"method": "r²SCAN", "program": "dft", "energy_above_hull_meV_per_atom": 18, "magnetic_order": "none"}, "notes_on_the_results": {"notes": ["By Löwdin's projections, O1's p orbital along the axis of Vzz holds 1.46 electrons, and the two across it 1.81 each on average; O3's p orbital along the axis of Vzz holds 1.46 electrons, and the two across it 1.80 each on average; O6's p orbital along the axis of Vzz holds 1.47 electrons, and the two across it 1.79 each on average. These counts move charge from anions to cations, so they compare only between sites with like neighbours, and to about 0.03 electron. In our tests such counts followed large changes of a gradient, but not always those of about 10%.", "The remaining notes are on the crystal's structure and ground state.", "Another structure of this formula, one built by analogy with a form of Pb₂Te₃O₈, in space group Cmcm, lies 14 meV per atom below the crystal."]}, "run_times": {"this_property": ["r²SCAN single point with electric field gradients (26 atoms, 108 k-points): 15 s on 16 vCPUs (AMD EPYC).", "r²SCAN single point (26 atoms, 108 k-points): 23 s on 16 vCPUs (AMD EPYC).", "Together these used 10 vCPU-minutes."]}}